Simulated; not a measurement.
{"formula": "KLiNp2Br8", "space_group": "P-1", "property": "orbital make-up of the electronic states", "method": {"name": "r²SCAN+U (U = 1 eV on Np), with Löwdin's projections of the states", "program": "dft", "known_error": "We haven't tested it with a U on an f shell, and without a U another choice of orbitals often changes a share by 10 to 60% of itself, and typically moves a centre by 0.1 eV, or by 0.3 for an early metal's d and 0.7 for a metal's p."}, "notes": ["The DFT code projects the states on free atoms' orbitals, made orthogonal by Löwdin's method, and our own script averages over energy, so counts and shares are approximate.", "A shell's centre is the mean energy of the middle 80% of its filled states, over all its element's atoms, and its marks are the means around their 10% and 90% points. Its count includes its share of the bonds, so a formally empty shell has one too.", "Energies are from the valence-band top, and states are counted down to −12 eV, or −17 for K 3p, Np 6d and Br 4p. A shell may have gaps between its marks, so its centre is a mean and needn't be a level. Weight in a distant band can pull a mark far out, and the centre too.", "The U lowers the filled states of the shell that it acts on and raises the empty ones, so these figures depend on its size.", "In reality the 5f states of Np are much changed by spin–orbit coupling and by correlation, which are left out, so their figures are only a rough guide.", "The shares of the highest filled and the lowest empty state are means over any states that are degenerate with them. Those within 0.3 eV can differ, since a flatter band nearby can outweigh that state.", "The rest of the states lies in shells that aren't named, such as most elements' outer s, or in no orbital, as between the atoms. Most metals' empty p shells aren't projected on, so their neighbours' counts and shares take in part of that weight.", "The d shell of Np is wide enough to take in part of the neighbours' states, so its weight in the filled states can be too high.", "These states are calculated without spin–orbit coupling, which would split Br 4p.", "The remaining notes are on the crystal's structure and ground state.", "The ground state's moments on neptunium are the spins alone, without the orbital moments that spin–orbit coupling brings. The real moments on neptunium, and their order, may be quite different, or they may vanish.", "With spin–orbit coupling a gap in r²SCAN+U is usually too narrow, so it needn't be nearer the real one than the gap without.", "r²SCAN+U can choose the wrong magnetic order, or give one to a crystal that really has none."], "caution": "The crystal's structure or ground state is in some doubt; see the notes after the results.", "values": {"filled_shells": {"K 3p": {"electrons_per_atom": 6.0, "centre_eV": -12.84, "lower_mark_eV": -13.0, "upper_mark_eV": -12.8}, "Np 6d": {"electrons_per_atom": 1.7, "centre_eV": null, "lower_mark_eV": null, "upper_mark_eV": -2.1}, "Np 5f": {"electrons_per_atom": 4.2, "centre_eV": -0.51, "lower_mark_eV": -1.9, "upper_mark_eV": -0.2}, "Br 4p": {"electrons_per_atom": 5.4, "centre_eV": -2.41, "lower_mark_eV": -3.5, "upper_mark_eV": -1.5}}, "shares_within_0.3_eV_of_the_valence_band_top_percent": {"Np 5f": 82, "Br 4p": 17, "the rest": 1}, "shares_within_0.3_eV_of_the_conduction_band_bottom_percent": {"Np 5f": 89, "Np 6d": 7, "Br 4p": 3, "the rest": 2}, "shares_of_the_highest_filled_state_percent": {"Np 5f": 73, "Br 4p": 26}, "shares_of_the_lowest_empty_state_percent": {"Np 5f": 94, "Np 6d": 3, "Br 4p": 2, "the rest": 2}, "other_spins_edge_below_the_valence_band_top_eV": 1.31, "other_spins_edge_above_the_conduction_band_bottom_eV": 0.73, "top_and_bottom_have_opposite_spins": false}, "structure": {"cell": {"a": 6.775, "b": 7.088, "c": 8.939, "alpha": 90.49, "beta": 90.76, "gamma": 94.46}, "sites": [["K", "1a", 0, 0, 0], ["Li", "1b", 0, 0, 0.5], ["Np", "2i", 0.4994, 0.4992, 0.2583], ["Br", "2i", 0.2358, 0.1659, 0.287], ["Br", "2i", 0.2394, 0.1639, 0.721], ["Br", "2i", 0.2682, 0.6562, 0.4989], ["Br", "2i", 0.2789, 0.6401, 0.9987]], "relaxed_in": "r²SCAN+U (U = 1 eV on Np)", "starting_structure": "a calculated one from the Alexandria database"}, "ground_state": {"method": "r²SCAN+U", "program": "dft", "energy_above_hull_meV_per_atom": 68, "magnetic_order": "ferromagnetic", "kind_of_order_is_decided_in_this_method": false}, "notes_on_the_results": {"notes": ["Part of Np 6d lies far down, among the s bands, which pull its lower mark down to −14.6 eV, and can pull its centre too, which comes out at −4.42 eV, so neither is given as a value.", "The highest energy at which K 3p holds most of the states is −12.74 eV, and the next band begins 8.60 eV above that.", "The remaining notes are on the crystal's structure and ground state.", "The magnetic order is undecided, since the lowest states are too close to rank with confidence.", "The electrons with a U may settle in several states, and this is the lowest that a search found in this cell. An order of f orbitals can distort a crystal far more here than it really does."]}, "run_times": {"this_property": ["r²SCAN+U single point with density of states (12 atoms, 48 k-points, 448-point k-mesh for the density of states, spin-polarised): 2.5 min on 16 vCPUs (Intel Xeon)."]}}